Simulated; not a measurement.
{"formula": "(NH4)2Cu(PO3F)2·2H2O", "space_group": "C2/m", "property": "lattice thermal conductivity", "of": {"temperature_K": 300}, "method": {"name": "harmonic phonons by finite displacements in r²SCAN+rVV10", "program": "Our DFT code for the forces and phonopy 4.13 for the interpolation, with our own scripts for the force constants and sums", "known_error": "In our tests of r²SCAN, 11 of 136 crystals with a measured structure had an imaginary mode, and in 7 crystals whose lowest mode was at 20i to 73i cm⁻¹, VASP's lay within 9 cm⁻¹ of it."}, "notes": ["Its magnetic state has less symmetry than its space group, as has any distortion that comes with it, which can split modes, and where it makes two kinds of one named point, the softer is listed.", "Wavevectors q are in the reciprocal axes of the conventional cell.", "The remaining notes are on the crystal's structure and ground state.", "r²SCAN binds monovalent Cu in oxides too weakly against divalent Cu and the metal, by about 0.1 eV for each Cu atom in our test against measurement. So it makes Cu₂O unstable against CuO and Cu, though the real one is stable.", "Without a U, the gap in r²SCAN+rVV10 of a compound with moments on an open d shell can be several times too narrow.", "r²SCAN+rVV10 can choose the wrong magnetic order, or give one to a crystal that really has none."], "caution": "Some of these results are doubtful; see the notes after them.", "values": {"conductivity_W_per_m_K": null}, "structure": {"cell": {"a": 13.264, "b": 5.172, "c": 7.395, "beta": 114.7}, "sites": [["N", "4i", 0.3324, 0, 0.2268], ["H", "4i", 0.2474, 0, 0.1773], ["H", "4i", 0.3688, 0, 0.3815], ["H", "8j", 0.0235, 0.1508, 0.3566], ["H", "8j", 0.1427, 0.3413, 0.8262], ["Cu", "2a", 0, 0, 0], ["P", "4i", 0.3672, 0, 0.7745], ["O", "4i", 0.0219, 0, 0.7058], ["O", "4i", 0.4289, 0, 0.6431], ["O", "8j", 0.1202, 0.2575, 0.1021], ["F", "4i", 0.2391, 0, 0.627]], "relaxed_in": "r²SCAN+rVV10", "starting_structure": "a measured one from the Crystallography Open Database"}, "ground_state": {"method": "r²SCAN+rVV10", "program": "our DFT code", "energy_above_hull_meV_per_atom": 12, "magnetic_order": "antiferromagnetic"}, "notes_on_the_results": {"notes": ["No conductivity was calculated, since the Boltzmann equation needs every phonon to be real.", "There are imaginary modes at 8 of the 8 wavevectors that were calculated. The lowest calculated mode is 142i cm⁻¹ at the zone-boundary point q = (1, 0, 0). It has 57% of its kinetic energy on H and 38% on O. H moves furthest. So the crystal would distort at 0 K, unless zero-point motion prevents it. Heat can make such a structure stable, which harmonic phonons can't show."]}, "run_times": {"this_property": ["Our DFT code, r²SCAN+rVV10 single point, 379 runs (spin-polarised): from 23 s (54 atoms, 72 k-points) to 92 s (108 atoms, 36 k-points) on 16 vCPUs, summing to 5.5 h.", "Our DFT code, PBEsol+U single point, 2 runs (54 atoms, 36 k-points, spin-polarised): 13 to 14 s each on 16 vCPUs (AMD EPYC).", "Our DFT code, PBEsol+U search for the lowest filling of the orbitals (54 atoms, 8 k-points, spin-polarised, light settings): 1.7 min on 4 vCPUs (AMD EPYC).", "Our DFT code, PBEsol+U relaxation, 3 runs (54 atoms, spin-polarised): from 24 s (36 k-points, 2 steps) to 74 s (36 k-points, 16 steps) on 16 vCPUs (AMD EPYC), summing to 2.3 min.", "Our DFT code, PBEsol+U single point with band energies, 2 runs (54 atoms, 96 k-points, spin-polarised): 52 s (bands at 85 k-points) and 63 s (bands at 94 k-points) on 16 vCPUs (AMD EPYC).", "Our DFT code, PBEsol+U DFPT permittivity and Born charges with their ground state (54 atoms, 36 k-points, further k-points of its own for the field's response, spin-polarised): 1.7 min on 16 vCPUs (AMD EPYC).", "phonopy, phonon spectrum and thermal properties from given force constants (27 atoms): 25 s on 4 vCPUs (AMD EPYC).", "phonopy, phonon density of states from given force constants (27 atoms): 10 s on 4 vCPUs (AMD EPYC).", "Together these used 90 vCPU-hours."]}}